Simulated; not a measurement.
{"fragment": "CH3CHC", "formula": "C3H4", "face": "tetragonal MoSi₂(110)", "about": "Part of a network of reactions for the thermal atomic layer deposition of MoSi2 on itself. The slab was cut from the crystal at rev-vdW-DF2's lattice (a = 3.215, c = 7.867 Å), and is 6.8 Å thick, with its lowest 50% of atoms held and Mo and Si outermost. In rev-vdW-DF2 its surface energy is 8% above that of the lowest face that was tried, (112), at chemical potentials midway between those of the film's equilibria with its two neighbouring solids. In rev-vdW-DF2's tests of this slab with Cl, CO and an adatom, a finer k-mesh than the energies' moved an energy of adsorption by up to 0.005 eV (0.2%), a wider cell (where the site was the same) by 0.007 eV (0.3%), and more held layers by 0.04 eV (2.1%), where the percentages are of those energies' mean size. The film is taken to be this form of the crystal, though it may grow in another, or be amorphous.", "method": "Plane-wave PAW DFT. rev-vdW-DF2 made the structures and vibrations, from starts that learned potentials proposed, and r²SCAN+rVV10, optB88-vdW and RPBE are single points on those structures. optB88-vdW is close kin to rev-vdW-DF2, so their agreement shows little, and RPBE has no dispersion, so it binds large fragments too weakly. A star marks what is adsorbed. Each fragment is alone in its cell on a clean face, where a film that grows is crowded and rough. Energies are electronic, with no zero-point energy unless they say so. The slab is Mo28Si56, with its lowest 42 atoms held, in a cell of 1.25 nm² by 25 Å, with a dipole correction. Its k-mesh is 2×2 shifted for structures and 3×3 for energies, which are extrapolated from a Gaussian smearing of 0.2 eV. Each energy had a search for lower electronic states. rev-vdW-DF2's also tested for a magnet, and the other methods have spin only where it found one. Free molecules and solids were relaxed in rev-vdW-DF2 too, in cells and meshes of their own, and each method has one cutoff for them and the slab. Atoms count as bonded within 1.22 times the sum of their covalent radii plus 0.1 Å, and hollows of different stacking aren't told apart. Wavenumbers are with the slab held still, so by the reduced mass the stretch of a bond to one of its atoms is too low, by up to about half where that atom is much the lighter.", "search": "The learned potential PET-MAD relaxed 112 starts, which were made by docking it at random sites. It then tried 64 changes to the lowest. Another learned potential relaxed 144 more starts. DFT relaxed 4 of the proposed structures.", "known_errors": ["Against 9 binding energies of H, O and small molecules on Ru, Rh and Ir, derived from measurements, the mean absolute error was 0.33 eV (29% of the mean size) in rev-vdW-DF2, 0.49 (43%) in r²SCAN+rVV10, 0.33 (29%) in optB88-vdW and 0.29 (25%) in RPBE. In rev-vdW-DF2, all of them were too strong. RPBE's error is mostly that of NH₃ and two alkanes, which it binds too weakly or not at all. In rev-vdW-DF2, 7 differences between them of over 0.2 eV (0.61 on average) were 25% off, and 100% had the right sign. So rev-vdW-DF2 missed our pass mark (0.2 eV and 25%, with differences under 50% off and 85% right in sign). Trends between faces are barely tested. No measured case had a halogen, a precursor or a large ligand, or was on Mo or a compound.", "A random 75 early fragments were searched again, about three times as hard and from another seed. In rev-vdW-DF2 that found a state over 0.1 eV lower (3% of a mean formation energy) in 6 of them, by at most 0.8 eV. The larger ones among them had had about 50 to 65 starts on PET-MAD, where later ones have 112."], "formation_energy_eV": {"reaction": "3 CH4(g) → CH3CHC* + 4 H2(g)", "rev-vdW-DF2": 2.01, "r²SCAN+rVV10": 2.31, "optB88-vdW": 2.01, "RPBE": 3.0, "range": "0.99 eV, 42% of their mean size (0.30 eV without RPBE)", "signs": "agree"}, "in_rev-vdW-DF2": {"bonded": "C to 1 Mo and 2 Si; C to 1 Mo", "bonds_to_the_slab_Å": {"C1–Si(s)": [1.88, 1.88], "C1–Mo(s)": [2.29], "C2–Mo(s)": [2.44]}, "own_bonds_Å": {"C1–C2": 1.41, "C2–H3": 1.1, "C2–C4": 1.51, "C4–H5": 1.11, "C4–H6": 1.1, "C4–H7": 1.1}, "bader_charge_e": -1.62, "bader_charges_e": {"C1": -1.54, "C2": -0.13, "H3": 0.01, "C4": 0.03, "H5": 0.01, "H6": 0.01, "H7": -0.01}, "work_function_eV": {"clean": 4.45, "with_it": 4.3}, "d_band_centre_of_the_bonded_atoms_when_clean_eV": -0.11, "largest_move_of_a_slab_atom_Å": 0.12, "wavenumbers_cm-1": "98 120 211 272 278 407 516 641 794 911 1002 1063 1226 1350 1379 1419 1441 2906 2962 2974 3006", "poses_and_their_eV_above_it_on_the_structures_mesh": [["C to 1 Mo and 2 Si; C to 1 Mo", 0.0], ["C to 2 Mo and 2 Si; C to 1 Mo", 0.12]], "structure_Å": "C1 0.00 0.00 1.20; C2 -0.26 -0.96 2.21; H3 -1.28 -0.99 2.60; C4 0.79 -1.49 3.15; H5 0.83 -0.87 4.06; H6 0.58 -2.52 3.45; H7 1.80 -1.46 2.70; Si(s) 1.45 0.17 0.02; Si(s) -1.26 0.70 -0.01; Mo(s) -0.35 -1.89 -0.05"}, "run_times": ["a search for a fragment's poses with the learned potential PET-MAD (91 atoms): 468 s on 16 vCPUs (Intel Xeon).", "relaxations with a learned potential, and not DFT (91 atoms): 21 s on one shared H100.", "rev-vdW-DF2 relaxation of a slab, 5 runs (84 to 91 atoms): 23 to 283 s each on 16 vCPUs (AMD EPYC, Intel Xeon).", "rev-vdW-DF2 single point on a slab, with a search for lower electronic states, 3 runs (84 to 91 atoms): 23 to 313 s each on 16 vCPUs (AMD EPYC).", "r²SCAN+rVV10 single point on a slab, with a search for lower electronic states, 2 runs (84 to 91 atoms): 89 to 135 s each on 16 vCPUs (AMD EPYC).", "optB88-vdW single point on a slab, with a search for lower electronic states, 2 runs (84 to 91 atoms): 34 to 62 s each on 16 vCPUs (AMD EPYC).", "RPBE single point on a slab, with a search for lower electronic states, 2 runs (84 to 91 atoms): 37 to 83 s each on 16 vCPUs (AMD EPYC, Intel Xeon).", "rev-vdW-DF2 force constants of an adsorbate by finite differences in the DFT code, 2 runs (91 atoms): 366 to 493 s each on 16 vCPUs (AMD EPYC)."]}